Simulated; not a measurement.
{"formula": "Ba3GeO5", "space_group": "R3m", "property": "dielectric response", "method": {"name": "r²SCAN perturbation theory, at 0 K", "program": "dft", "known_error": "In our tests against measurements, in r²SCAN, electronic permittivities of main-group and closed-shell compounds were typically 4% too high (65 crystals)."}, "notes": ["The indices and the reflectance, at normal incidence, hold well below the gap and above the vibrations, and the polarisability is by Clausius and Mossotti's relation. A single permittivity is a mean over directions, and the single index and the reflectance follow from the mean electronic permittivity. The principal indices are listed lowest first, and the birefringence is their spread.", "Tensors have x along a and y in the plane of a and b, and a Born tensor is that of the atom at its site's listed position, with a row for each direction of the field. An element's sites are numbered in the structure's order.", "The listed frequencies are harmonic, at Γ and transverse, with each degenerate set given once, and a negative one is imaginary. Stability away from Γ wasn't calculated.", "The remaining notes are on the crystal's structure and ground state.", "The gap in r²SCAN is typically 20 to 30% too narrow, by our tests."], "values": {"static_permittivity": null, "electronic_permittivity": 3.37, "ionic_permittivity": null, "refractive_index": 1.84, "principal_refractive_indices": [1.828, 1.841, 1.841], "birefringence": 0.013, "reflectance_below_the_gap": 0.087, "electronic_polarisability_Å3_per_formula_unit": 18.5, "static_permittivity_tensor": null, "electronic_permittivity_tensor": [[3.39, 0, 0], [0, 3.39, 0], [0, 0, 3.34]], "born_charges_e": [{"site": "Ba1", "mean": 2.61, "tensor": [[2.65, -0.08, 0.01], [-0.08, 2.56, -0.01], [-0.14, 0.08, 2.62]]}, {"site": "Ba2", "mean": 2.66, "tensor": [[2.65, -0.11, -0.43], [-0.11, 2.53, 0.25], [-0.39, 0.22, 2.8]]}, {"site": "Ba3", "mean": 2.67, "tensor": [[2.94, -0.2, 0.05], [-0.2, 2.71, -0.03], [0.07, -0.04, 2.36]]}, {"site": "Ge1", "mean": 3.11, "tensor": [[3.17, 0, 0], [0, 3.17, 0], [0, 0, 2.98]]}, {"site": "Ge2", "mean": 3.15, "tensor": [[3.22, 0, 0], [0, 3.22, 0], [0, 0, 3.02]]}, {"site": "Ge3", "mean": 3.14, "tensor": [[3.24, 0, 0], [0, 3.24, 0], [0, 0, 2.95]]}, {"site": "O1", "mean": -2.7, "tensor": [[-2.71, 0, 0], [0, -2.71, 0], [0, 0, -2.67]]}, {"site": "O2", "mean": -2.13, "tensor": [[-1.88, 0, 0], [0, -1.88, 0], [0, 0, -2.62]]}, {"site": "O3", "mean": -2.16, "tensor": [[-1.9, 0, 0], [0, -1.9, 0], [0, 0, -2.67]]}, {"site": "O4", "mean": -2.11, "tensor": [[-1.86, 0, 0], [0, -1.86, 0], [0, 0, -2.61]]}, {"site": "O5", "mean": -2.6, "tensor": [[-2.61, 0, 0], [0, -2.61, 0], [0, 0, -2.59]]}, {"site": "O6", "mean": -2.5, "tensor": [[-2.4, 0, 0], [0, -2.4, 0], [0, 0, -2.72]]}, {"site": "O7", "mean": -2.11, "tensor": [[-2.57, 0.54, -0.24], [0.54, -1.94, 0.14], [-0.29, 0.17, -1.83]]}, {"site": "O8", "mean": -2.12, "tensor": [[-2.51, 0.44, -0.38], [0.44, -2.01, 0.22], [-0.33, 0.19, -1.84]]}, {"site": "O9", "mean": -2.11, "tensor": [[-2.54, 0.49, -0.21], [0.49, -1.98, 0.12], [-0.25, 0.14, -1.8]]}], "infrared_active_frequencies_cm-1": [-47, 42, 62, 73, 78, 93, 95, 100, 101, 113, 114, 125, 127, 138, 140, 147, 150, 150, 153, 157, 161, 168, 188, 221, 241, 280, 294, 297, 311, 331, 344, 347, 354, 371, 377, 383, 403, 674, 680, 691, 696, 706, 729, 740, 749, 763], "permittivity_that_each_adds": null, "other_optical_frequencies_cm-1": [-41, 35, 67, 146, 167, 173], "highest_polar_longitudinal_frequency_cm-1": 763}, "measured": ["Measured on Ba3GeO5 (tetragonal): refractive index 1.91 (at 589 nm, greatest principal value)."], "structure": {"cell": {"a": 7.97, "c": 28.651}, "sites": [["Ba", "9b", 0.1569, 0.8431, 0], ["Ba", "9b", 0.1709, 0.8291, 0.7739], ["Ba", "9b", 0.1718, 0.8282, 0.5516], ["Ge", "3a", 0, 0, 0.226], ["Ge", "3a", 0, 0, 0.443], ["Ge", "3a", 0, 0, 0.6618], ["O", "3a", 0, 0, 0.0584], ["O", "3a", 0, 0, 0.288], ["O", "3a", 0, 0, 0.5042], ["O", "3a", 0, 0, 0.6004], ["O", "3a", 0, 0, 0.8185], ["O", "3a", 0, 0, 0.9421], ["O", "9b", 0.1208, 0.8792, 0.6819], ["O", "9b", 0.2122, 0.7878, 0.0898], ["O", "9b", 0.2125, 0.7875, 0.872]], "relaxed_in": "r²SCAN", "starting_structure": "a calculated one from the Materials Project"}, "ground_state": {"method": "r²SCAN", "program": "dft", "energy_above_hull_meV_per_atom": 60, "magnetic_order": "none"}, "notes_on_the_results": {"notes": ["The static permittivity is too unsure to count as a result. A vibration at Γ is imaginary, at 47i cm⁻¹, so in r²SCAN the crystal would distort, unless zero-point motion or heat holds it. The ions' response holds only at a minimum. Moving the atoms along the vibration at 47i cm⁻¹ would lower the space group to Cm, or further, depending on how its components are combined. From the electrons and the real vibrations alone, the static permittivity would be 14.0 in the plane of a and b and 19.2 along c, with a mean of 15.7.", "The lowest optical vibration's kinetic energy is 68% Ba and 32% O, and the highest one's 92% O.", "By site, the lowest vibration's kinetic energy is 31% Ba2, 19% Ba1 and 17% Ba3.", "The remaining notes are on the crystal's structure and ground state.", "The crystal lies 60 meV per atom above another structure of this formula, one from the Materials Project in space group P4/ncc."]}, "run_times": {"this_property": ["r²SCAN DFPT Γ-point phonons, permittivity and Born charges with their ground state (27 atoms, 25 k-points, further k-points of its own for the field's response): 72 s on 16 vCPUs (AMD EPYC)."]}}